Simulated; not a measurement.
{"formula": "YVO3", "space_group": "Imma", "property": "altermagnetism and spin splitting", "method": {"name": "r²SCAN+U (U = 1 eV on V)", "program": "dft", "known_error": "Its classing of a given order agreed with a second analysis for all 137 antiferromagnets in our tests, so it is as sure as the calculated order and structure."}, "notes": ["The remaining notes are on the crystal's structure and ground state.", "In our tests on oxides, the gap in r²SCAN with a U missed measured ones by 0.5 eV on average, and was about as often too wide as too narrow.", "r²SCAN+U can choose the wrong magnetic order, or give one to a crystal that really has none.", "With a U, an order of the d orbitals can distort a crystal far more than it really does."], "values": {"is_altermagnet": false, "largest_spin_moment_within_a_sphere_μB": 1.5, "best_other_order_less_best_altermagnet_meV_per_magnetic_atom": -44}, "measured": ["Measured on YVO3 (low-temperature perovskite phase (below 75 K), Pnma): ordered moment 1.72 μB (single crystal, for V, neutron diffraction magnetic refinement).", "Measured on YVO3 (distorted perovskite, below 71 K, Pnma): ordered moment 1.6 μB (for V, neutron scattering)."], "structure": {"cell": {"a": 5.343, "b": 7.89, "c": 5.389}, "sites": [["Y", "4e", 0, 0.25, 0.4794], ["V", "4a", 0, 0, 0], ["O", "4e", 0, 0.25, 0.8857], ["O", "8g", 0.25, 0.0664, 0.25]], "relaxed_in": "r²SCAN+U (U = 1 eV on V)", "starting_structure": "a calculated one from the Open Quantum Materials Database"}, "ground_state": {"method": "r²SCAN+U", "program": "dft", "energy_above_hull_meV_per_atom": 60, "magnetic_order": "antiferromagnetic"}, "notes_on_the_results": {"notes": ["In the calculated order, spins are parallel out to 3.79 Å, and opposed in all of the V–V pairs at 3.95 Å and in none at 5.34 Å. The real crystal's pattern can be another.", "It isn't an altermagnet, since a translation takes one spin's atoms to the other's, which makes the two spins' bands the same at every k-point. Of the orders that were searched, the best altermagnet lies 44 meV per V higher. That compares the best order of each sort on the structure and k-points of the search's rougher runs, and so leaves out what each gains by relaxing.", "The remaining notes are on the crystal's structure and ground state.", "The crystal's relaxation began in space group R-3c with 10 atoms in the primitive cell, and didn't keep that symmetry.", "The crystal lies 60 meV per atom above another structure of this formula, a measured one (COD 1531189) in space group Pnma."]}}